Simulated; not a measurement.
{"material": "amorphous Hf₀.₆Mg₀.₄O₁.₃₇N₀.₁₅ on 4H-SiC", "family": "amorphous insulators on GaN and silicon carbide", "design": {"channel": "4H-SiC", "host": "Hf", "guest": "Mg", "share": 0.4, "nitrogen": 0.1}, "what": "one periodic stack of amorphous Hf₀.₆Mg₀.₄O₁.₃₇N₀.₁₅ and 4H-SiC(0001), with two interfaces", "formula": "Hf24Mg16C120H24N8O64Si120", "method": "Quenched from the melt with the learned potential PET-MAD, and partly relaxed in r²SCAN with the channel's inner planes held. The barriers use this stack's line-up, HSE06 edges for the channel, and dielectric-dependent PBE0 edges for the vibrating glass. The channel is two mirrored halves, whose backs are capped with hydrogen and face each other across a gap.", "check_against_measurements": {"summary": "Barriers for holes were compared with 18 photoemission values from three groups, mostly of simple oxides on GaN. A change of insulator within one group's values was 0.63 eV off, against 1.03 eV for predicting no change, but among the metal oxides alone it was hardly better than predicting no change. Barriers for electrons failed the same check (1.6 eV off, no better than no change), and oxynitrides, the interface's own dipole and the other properties are unchecked.", "properties": {"barrier for holes": {"bar": "missed, with an error in a change of 0.63 eV, where 0.5 was allowed and predicting no change gives 1.03", "least_change_taken_as_resolved": "0.65 eV"}}, "failed": {"barrier for electrons": "an error in a change of 1.63 eV, against a bar of 0.50 and 1.60 for predicting no change"}}, "known_limit": "Against 12 measured cases on GaN and SiC, ten of this method's conduction edges were within about 0.8 eV, as often high as low. MgO's was about 3 eV too low, and that of an oxide of Al and Ti 1.5 eV too high. So a change in the barrier for electrons between insulators was no better than predicting none.", "caveats": ["By our own rule, a cell is partly crystallised if its cations' strongest Bragg peak is over half a perfect crystal's. Glassy ones have 0.15 to 0.4 of it, and some lie between.", "The hybrid's gaps of these glasses can miss those of real films by about 2 eV either way. Silica's is 9.9 eV against a measured 8.9 (Afanas'ev and Stesmans, 2000), and MgO's barriers on GaN are 2.3 eV for holes and 0.1 for electrons, against a measured 1.2 and 2.8 (Supardan and colleagues, 2019)."], "against_photoemission": "This very pair wasn't compared. In the check's HfO₂ on 4H-SiC, the insulator's conduction edge over the channel's valence edge is 0.23 eV above one group's measured value, and the barrier for holes is 0.57 eV above one group's measured value. Nitrogen moves the valence edge, and this design may miss by another amount.", "quench_ps": 13.8, "partly_crystallised": false, "strongest_bragg_peak_of_the_cations": 0.324, "barriers_ev": {"electrons": 0.614, "holes": 1.672}, "r2scan_gap_at_one_k_point_ev": 2.553, "largest_force_left_ev_angstrom": 0.071, "structure_from_learned_potential": {"lattice_angstrom": [[9.228, 5.328, 0.0], [-9.228, 5.328, 0.0], [0.0, 0.0, 43.617]], "sites_fractional": [["Si", 0.9998, 0.5043, 0.6266], ["Si", 0.1704, 0.8398, 0.6275], ["Si", 1.0, 0.9965, 0.6299], ["Si", 0.1671, 0.3362, 0.6307], ["Si", 0.3313, 0.6695, 0.6287], ["Si", 0.3376, 0.1732, 0.628], ["Si", 0.4989, 0.5025, 0.6278], ["Si", 0.671, 0.8314, 0.6294], ["Si", 0.5012, 0.003, 0.6294], ["Si", 0.6674, 0.3368, 0.6277], ["Si", 0.834, 0.6634, 0.6254], ["Si", 0.8309, 0.1659, 0.6281], ["C", 0.1676, 0.6708, 0.6136], ["C", 0.3369, 0.005, 0.614], ["C", 0.1661, 0.1674, 0.6159], ["C", 0.3321, 0.5025, 0.6145], ["C", 0.5028, 0.8352, 0.6159], ["C", 0.5012, 0.3377, 0.6133], ["C", 0.6666, 0.6666, 0.6135], ["C", 0.8346, 0.0, 0.6148], ["C", 0.6659, 0.1678, 0.6143], ["C", 0.8335, 0.4984, 0.6122], ["C", 0.0017, 0.8341, 0.6134], ["C", 0.9994, 0.3343, 0.6148], ["Si", 0.1669, 0.6674, 0.5703], ["Si", 0.3342, 0.001, 0.5706], ["Si", 0.1662, 0.1668, 0.5714], ["Si", 0.3328, 0.5002, 0.5709], ["Si", 0.5007, 0.8337, 0.5713], ["Si", 0.5, 0.3341, 0.5703], ["Si", 0.6661, 0.6668, 0.5703], ["Si", 0.8336, 0.9998, 0.571], ["Si", 0.6662, 0.1666, 0.5707], ["Si", 0.8332, 0.4993, 0.5696], ["Si", 0.0006, 0.834, 0.5703], ["Si", 1.0, 0.3332, 0.5709], ["C", 0.1667, 0.5, 0.5563], ["C", 0.3333, 0.8333, 0.5563], ["C", 0.1667, 1.0, 0.5563], ["C", 0.3333, 0.3333, 0.5563], ["C", 0.5, 0.6667, 0.5563], ["C", 0.5, 0.1667, 0.5563], ["C", 0.6667, 0.5, 0.5563], ["C", 0.8333, 0.8333, 0.5563], ["C", 0.6667, 1.0, 0.5563], ["C", 0.8333, 0.3333, 0.5563], ["C", 0.0, 0.6667, 0.5563], ["C", 0.0, 0.1667, 0.5563], ["Si", 0.1667, 0.5, 0.5128], ["Si", 0.3333, 0.8333, 0.5128], ["Si", 0.1667, 1.0, 0.5128], ["Si", 0.3333, 0.3333, 0.5128], ["Si", 0.5, 0.6667, 0.5128], ["Si", 0.5, 0.1667, 0.5128], ["Si", 0.6667, 0.5, 0.5128], ["Si", 0.8333, 0.8333, 0.5128], ["Si", 0.6667, 1.0, 0.5128], ["Si", 0.8333, 0.3333, 0.5128], ["Si", 0.0, 0.6667, 0.5128], ["Si", 0.0, 0.1667, 0.5128], ["C", 0.1667, 0.6667, 0.4984], ["C", 0.3333, 0.0, 0.4984], ["C", 0.1667, 0.1667, 0.4984], ["C", 0.3333, 0.5, 0.4984], ["C", 0.5, 0.8333, 0.4984], ["C", 0.5, 0.3333, 0.4984], ["C", 0.6667, 0.6667, 0.4984], ["C", 0.8333, 0.0, 0.4984], ["C", 0.6667, 0.1667, 0.4984], ["C", 0.8333, 0.5, 0.4984], ["C", 0.0, 0.8333, 0.4984], ["C", 0.0, 0.3333, 0.4984], ["Si", 0.1667, 0.6667, 0.4551], ["Si", 0.3333, 0.0, 0.4551], ["Si", 0.1667, 0.1667, 0.4551], ["Si", 0.3333, 0.5, 0.4551], ["Si", 0.5, 0.8333, 0.4551], ["Si", 0.5, 0.3333, 0.4551], ["Si", 0.6667, 0.6667, 0.4551], ["Si", 0.8333, 0.0, 0.4551], ["Si", 0.6667, 0.1667, 0.4551], ["Si", 0.8333, 0.5, 0.4551], ["Si", 0.0, 0.8333, 0.4551], ["Si", 0.0, 0.3333, 0.4551], ["C", 1.0, 0.5, 0.4408], ["C", 0.1667, 0.8333, 0.4408], ["C", 0.0, 0.0, 0.4408], ["C", 0.1667, 0.3333, 0.4408], ["C", 0.3333, 0.6667, 0.4408], ["C", 0.3333, 0.1667, 0.4408], ["C", 0.5, 0.5, 0.4408], ["C", 0.6667, 0.8333, 0.4408], ["C", 0.5, 1.0, 0.4408], ["C", 0.6667, 0.3333, 0.4408], ["C", 0.8333, 0.6667, 0.4408], ["C", 0.8333, 0.1667, 0.4408], ["Si", 1.0, 0.5, 0.3974], ["Si", 0.1667, 0.8333, 0.3974], ["Si", 0.0, 0.0, 0.3974], ["Si", 0.1667, 0.3333, 0.3974], ["Si", 0.3333, 0.6667, 0.3974], ["Si", 0.3333, 0.1667, 0.3974], ["Si", 0.5, 0.5, 0.3974], ["Si", 0.6667, 0.8333, 0.3974], ["Si", 0.5, 1.0, 0.3974], ["Si", 0.6667, 0.3333, 0.3974], ["Si", 0.8333, 0.6667, 0.3974], ["Si", 0.8333, 0.1667, 0.3974], ["C", 0.1667, 0.6667, 0.3829], ["C", 0.3333, 0.0, 0.3829], ["C", 0.1667, 0.1667, 0.3829], ["C", 0.3333, 0.5, 0.3829], ["C", 0.5, 0.8333, 0.3829], ["C", 0.5, 0.3333, 0.3829], ["C", 0.6667, 0.6667, 0.3829], ["C", 0.8333, 0.0, 0.3829], ["C", 0.6667, 0.1667, 0.3829], ["C", 0.8333, 0.5, 0.3829], ["C", 0.0, 0.8333, 0.3829], ["C", 0.0, 0.3333, 0.3829], ["H", 0.1667, 0.6667, 0.3584], ["H", 0.3333, 0.0, 0.3584], ["H", 0.1667, 0.1667, 0.3584], ["H", 0.3333, 0.5, 0.3584], ["H", 0.5, 0.8333, 0.3584], ["H", 0.5, 0.3333, 0.3584], ["H", 0.6667, 0.6667, 0.3584], ["H", 0.8333, 0.0, 0.3584], ["H", 0.6667, 0.1667, 0.3584], ["H", 0.8333, 0.5, 0.3584], ["H", 0.0, 0.8333, 0.3584], ["H", 0.0, 0.3333, 0.3584], ["Si", 0.0029, 0.5007, 0.0025], ["Si", 0.1681, 0.8391, 0.9983], ["Si", 0.9971, 0.9984, 0.0002], ["Si", 0.1667, 0.3333, 0.0028], ["Si", 0.3312, 0.6618, 0.9973], ["Si", 0.3346, 0.1712, 0.9993], ["Si", 0.5014, 0.5028, 0.9992], ["Si", 0.6668, 0.8352, 0.9988], ["Si", 0.5007, 0.0016, 0.9975], ["Si", 0.6675, 0.3355, 0.9996], ["Si", 0.8354, 0.6662, 0.0004], ["Si", 0.834, 0.1675, 0.9998], ["C", 0.17, 0.6714, 0.0132], ["C", 0.3356, 0.0034, 0.013], ["C", 0.1659, 0.1645, 0.0146], ["C", 0.3347, 0.5013, 0.0148], ["C", 0.4978, 0.8326, 0.0123], ["C", 0.5009, 0.3355, 0.0139], ["C", 0.669, 0.6693, 0.0135], ["C", 0.8323, 0.0001, 0.0143], ["C", 0.666, 0.1671, 0.0134], ["C", 0.8342, 0.5001, 0.0149], ["C", 0.0007, 0.8338, 0.0142], ["C", 0.9991, 0.3326, 0.0157], ["Si", 0.1681, 0.6683, 0.0572], ["Si", 0.334, 0.0006, 0.057], ["Si", 0.1667, 0.1659, 0.0579], ["Si", 0.3341, 0.5009, 0.0578], ["Si", 0.4992, 0.8331, 0.0567], ["Si", 0.4999, 0.3336, 0.0574], ["Si", 0.667, 0.6674, 0.0573], ["Si", 0.8329, 0.9998, 0.0576], ["Si", 0.6661, 0.1664, 0.0572], ["Si", 0.8331, 0.4999, 0.058], ["Si", 0.0003, 0.8334, 0.0577], ["Si", 0.9994, 0.3328, 0.0584], ["C", 0.1667, 0.5, 0.072], ["C", 0.3333, 0.8333, 0.072], ["C", 0.1667, 1.0, 0.072], ["C", 0.3333, 0.3333, 0.072], ["C", 0.5, 0.6667, 0.072], ["C", 0.5, 0.1667, 0.072], ["C", 0.6667, 0.5, 0.072], ["C", 0.8333, 0.8333, 0.072], ["C", 0.6667, 1.0, 0.072], ["C", 0.8333, 0.3333, 0.072], ["C", 0.0, 0.6667, 0.072], ["C", 0.0, 0.1667, 0.072], ["Si", 0.1667, 0.5, 0.1155], ["Si", 0.3333, 0.8333, 0.1155], ["Si", 0.1667, 1.0, 0.1155], ["Si", 0.3333, 0.3333, 0.1155], ["Si", 0.5, 0.6667, 0.1155], ["Si", 0.5, 0.1667, 0.1155], ["Si", 0.6667, 0.5, 0.1155], ["Si", 0.8333, 0.8333, 0.1155], ["Si", 0.6667, 1.0, 0.1155], ["Si", 0.8333, 0.3333, 0.1155], ["Si", 0.0, 0.6667, 0.1155], ["Si", 0.0, 0.1667, 0.1155], ["C", 0.1667, 0.6667, 0.1299], ["C", 0.3333, 0.0, 0.1299], ["C", 0.1667, 0.1667, 0.1299], ["C", 0.3333, 0.5, 0.1299], ["C", 0.5, 0.8333, 0.1299], ["C", 0.5, 0.3333, 0.1299], ["C", 0.6667, 0.6667, 0.1299], ["C", 0.8333, 0.0, 0.1299], ["C", 0.6667, 0.1667, 0.1299], ["C", 0.8333, 0.5, 0.1299], ["C", 0.0, 0.8333, 0.1299], ["C", 0.0, 0.3333, 0.1299], ["Si", 0.1667, 0.6667, 0.1732], ["Si", 0.3333, 0.0, 0.1732], ["Si", 0.1667, 0.1667, 0.1732], ["Si", 0.3333, 0.5, 0.1732], ["Si", 0.5, 0.8333, 0.1732], ["Si", 0.5, 0.3333, 0.1732], ["Si", 0.6667, 0.6667, 0.1732], ["Si", 0.8333, 0.0, 0.1732], ["Si", 0.6667, 0.1667, 0.1732], ["Si", 0.8333, 0.5, 0.1732], ["Si", 0.0, 0.8333, 0.1732], ["Si", 0.0, 0.3333, 0.1732], ["C", 1.0, 0.5, 0.1875], ["C", 0.1667, 0.8333, 0.1875], ["C", 0.0, 0.0, 0.1875], ["C", 0.1667, 0.3333, 0.1875], ["C", 0.3333, 0.6667, 0.1875], ["C", 0.3333, 0.1667, 0.1875], ["C", 0.5, 0.5, 0.1875], ["C", 0.6667, 0.8333, 0.1875], ["C", 0.5, 1.0, 0.1875], ["C", 0.6667, 0.3333, 0.1875], ["C", 0.8333, 0.6667, 0.1875], ["C", 0.8333, 0.1667, 0.1875], ["Si", 1.0, 0.5, 0.2309], ["Si", 0.1667, 0.8333, 0.2309], ["Si", 0.0, 0.0, 0.2309], ["Si", 0.1667, 0.3333, 0.2309], ["Si", 0.3333, 0.6667, 0.2309], ["Si", 0.3333, 0.1667, 0.2309], ["Si", 0.5, 0.5, 0.2309], ["Si", 0.6667, 0.8333, 0.2309], ["Si", 0.5, 1.0, 0.2309], ["Si", 0.6667, 0.3333, 0.2309], ["Si", 0.8333, 0.6667, 0.2309], ["Si", 0.8333, 0.1667, 0.2309], ["C", 0.1667, 0.6667, 0.2454], ["C", 0.3333, 0.0, 0.2454], ["C", 0.1667, 0.1667, 0.2454], ["C", 0.3333, 0.5, 0.2454], ["C", 0.5, 0.8333, 0.2454], ["C", 0.5, 0.3333, 0.2454], ["C", 0.6667, 0.6667, 0.2454], ["C", 0.8333, 0.0, 0.2454], ["C", 0.6667, 0.1667, 0.2454], ["C", 0.8333, 0.5, 0.2454], ["C", 0.0, 0.8333, 0.2454], ["C", 0.0, 0.3333, 0.2454], ["H", 0.1667, 0.6667, 0.2699], ["H", 0.3333, 0.0, 0.2699], ["H", 0.1667, 0.1667, 0.2699], ["H", 0.3333, 0.5, 0.2699], ["H", 0.5, 0.8333, 0.2699], ["H", 0.5, 0.3333, 0.2699], ["H", 0.6667, 0.6667, 0.2699], ["H", 0.8333, 0.0, 0.2699], ["H", 0.6667, 0.1667, 0.2699], ["H", 0.8333, 0.5, 0.2699], ["H", 0.0, 0.8333, 0.2699], ["H", 0.0, 0.3333, 0.2699], ["Mg", 0.5071, 0.6661, 0.9344], ["Mg", 0.354, 0.0056, 0.8105], ["O", 0.6662, 0.3509, 0.6648], ["O", 0.846, 0.926, 0.7249], ["Mg", 0.4459, 0.8426, 0.8709], ["O", 0.492, 0.5028, 0.666], ["O", 0.8858, 0.635, 0.7923], ["O", 0.2451, 0.8256, 0.7794], ["Hf", 0.3382, 0.0107, 0.9297], ["Hf", 0.1343, 0.6814, 0.6958], ["Mg", 0.0848, 0.1074, 0.8781], ["O", 0.0429, 0.4898, 0.7921], ["Mg", 0.3528, 0.3091, 0.7613], ["Hf", 0.6176, 0.2561, 0.8787], ["Hf", 0.0501, 0.0918, 0.7371], ["O", 0.4393, 0.1979, 0.904], ["N", 0.0099, 0.9684, 0.7762], ["O", 0.5874, 0.8341, 0.902], ["Mg", 0.6657, 0.9846, 0.6891], ["O", 0.4741, 0.7096, 0.7255], ["O", 0.1505, 0.2649, 0.768], ["O", 0.8281, 0.1591, 0.9624], ["O", 0.2949, 0.8454, 0.84], ["O", 0.044, 0.5954, 0.846], ["Hf", 0.6624, 0.2063, 0.7504], ["O", 0.6874, 0.7764, 0.7817], ["O", 0.9931, 0.9926, 0.9623], ["O", 0.3248, 0.8751, 0.9001], ["O", 0.647, 0.1185, 0.9012], ["O", 0.5013, 0.0057, 0.9588], ["O", 0.85, 0.6627, 0.9623], ["O", 0.3566, 0.1823, 0.794], ["Hf", 0.5272, 0.3447, 0.8146], ["O", 0.9984, 0.7272, 0.7209], ["O", 0.5061, 0.5107, 0.9621], ["O", 0.9554, 0.2073, 0.7251], ["O", 0.5031, 0.0072, 0.6678], ["N", 0.148, 0.5174, 0.7181], ["O", 0.1155, 0.2771, 0.8455], ["Hf", 0.4264, 0.8384, 0.7532], ["O", 0.3908, 0.6873, 0.7853], ["Mg", 0.0279, 0.3701, 0.7571], ["Hf", 0.2175, 0.6715, 0.8136], ["Hf", 0.7606, 0.8857, 0.869], ["N", 0.8474, 0.1408, 0.7903], ["O", 0.8686, 0.0632, 0.8971], ["O", 0.5289, 0.0236, 0.7834], ["Mg", 0.1525, 0.7044, 0.8832], ["O", 0.6928, 0.4388, 0.9055], ["O", 0.5196, 0.1566, 0.8381], ["Mg", 0.6703, 0.5721, 0.878], ["Mg", 0.5071, 0.3689, 0.9338], ["O", 0.1701, 0.8617, 0.9605], ["N", 0.5154, 0.2171, 0.723], ["Hf", 0.868, 0.8071, 0.8056], ["O", 0.1866, 0.8524, 0.6654], ["O", 0.6924, 0.3308, 0.7893], ["O", 0.1394, 0.0075, 0.9108], ["Hf", 0.8564, 0.4889, 0.9348], ["Mg", 0.8533, 0.5613, 0.7478], ["Hf", 0.3044, 0.4506, 0.8745], ["Mg", 0.1309, 0.8755, 0.7527], ["O", 0.9455, 0.3925, 0.9109], ["O", 0.3176, 0.6717, 0.6667], ["O", 0.3574, 0.1856, 0.6658], ["O", 0.6998, 0.4408, 0.8463], ["O", 0.4085, 0.4211, 0.7231], ["O", 0.8299, 0.6517, 0.6623], ["Hf", 0.9695, 0.8298, 0.9304], ["O", 0.2014, 0.0481, 0.7235], ["N", 0.6137, 0.8959, 0.838], ["O", 0.987, 0.9661, 0.6674], ["O", 0.628, 0.0065, 0.7329], ["O", 0.7055, 0.6986, 0.8406], ["O", 0.3341, 0.1809, 0.9611], ["Hf", 0.3286, 0.5279, 0.6977], ["O", 0.4828, 0.5186, 0.9006], ["N", 0.1657, 0.351, 0.6699], ["O", 0.706, 0.5867, 0.721], ["Hf", 0.7017, 0.0147, 0.9307], ["O", 0.0006, 0.5162, 0.6649], ["Mg", 0.5706, 0.6195, 0.7482], ["O", 0.661, 0.84, 0.9608], ["Hf", 0.9901, 0.3376, 0.6903], ["O", 0.8416, 0.3761, 0.7342], ["N", 0.1591, 0.3013, 0.9052], ["O", 0.6749, 0.3518, 0.962], ["Hf", 0.676, 0.0904, 0.8198], ["O", 0.1601, 0.3274, 0.9656], ["Hf", 0.5674, 0.4034, 0.6968], ["Mg", 0.9539, 0.2677, 0.8793], ["O", 0.341, 0.6174, 0.8417], ["O", 0.8102, 0.7678, 0.8996], ["Hf", 0.5184, 0.6526, 0.817], ["O", 0.0014, 0.6747, 0.9127], ["O", 0.2483, 0.5864, 0.8969], ["O", 0.4467, 0.4464, 0.8407], ["O", 0.5132, 0.4877, 0.784], ["Hf", 0.8463, 0.7937, 0.6927], ["Hf", 0.1423, 0.4561, 0.9329], ["Hf", 0.3634, 0.0504, 0.6963], ["O", 0.303, 0.8556, 0.7197], ["Hf", 0.8782, 0.4615, 0.8208], ["O", 0.8126, 0.2691, 0.8476], ["Hf", 0.0288, 0.1464, 0.8081], ["Mg", 0.1537, 0.1706, 0.941], ["N", 0.9488, 0.9725, 0.8399], ["Mg", 0.7601, 0.9665, 0.7604], ["O", 0.8226, 0.1624, 0.6663], ["O", 0.0092, 0.4948, 0.9649], ["O", 0.6881, 0.8291, 0.6678], ["O", 0.3215, 0.6356, 0.9596]]}, "structure_after_r2scan": {"lattice_angstrom": [[9.228, 5.328, 0.0], [-9.228, 5.328, 0.0], [0.0, 0.0, 43.617]], "sites_fractional": [["Si", 0.9984, 0.503, 0.627], ["Si", 0.1691, 0.838, 0.6278], ["Si", 0.9986, 0.9947, 0.6301], ["Si", 0.1657, 0.3343, 0.631], ["Si", 0.3307, 0.6681, 0.6289], ["Si", 0.3365, 0.1714, 0.6284], ["Si", 0.498, 0.501, 0.6278], ["Si", 0.6692, 0.8302, 0.629], ["Si", 0.5001, 0.0018, 0.6296], ["Si", 0.6665, 0.3351, 0.6278], ["Si", 0.8324, 0.6617, 0.6257], ["Si", 0.8297, 0.1646, 0.6282], ["C", 0.1667, 0.6693, 0.6138], ["C", 0.3356, 0.0035, 0.6142], ["C", 0.1653, 0.1659, 0.6161], ["C", 0.3313, 0.5011, 0.6146], ["C", 0.5015, 0.8341, 0.6158], ["C", 0.5001, 0.336, 0.6135], ["C", 0.6657, 0.6655, 0.6134], ["C", 0.8339, 0.9992, 0.6148], ["C", 0.665, 0.1665, 0.6142], ["C", 0.8326, 0.4975, 0.6123], ["C", 0.0004, 0.8324, 0.6136], ["C", 0.9984, 0.3333, 0.6149], ["Si", 0.1666, 0.6671, 0.5705], ["Si", 0.334, 0.0008, 0.5707], ["Si", 0.1661, 0.1664, 0.5716], ["Si", 0.3326, 0.4999, 0.571], ["Si", 0.5005, 0.8335, 0.5713], ["Si", 0.4999, 0.3338, 0.5704], ["Si", 0.666, 0.6665, 0.5703], ["Si", 0.8336, 0.9997, 0.571], ["Si", 0.6661, 0.1665, 0.5708], ["Si", 0.8331, 0.4991, 0.5698], ["Si", 0.0004, 0.8335, 0.5705], ["Si", 0.9997, 0.3331, 0.571], ["C", 0.1667, 0.5, 0.5563], ["C", 0.3333, 0.8333, 0.5563], ["C", 0.1667, 1.0, 0.5563], ["C", 0.3333, 0.3333, 0.5563], ["C", 0.5, 0.6667, 0.5563], ["C", 0.5, 0.1667, 0.5563], ["C", 0.6667, 0.5, 0.5563], ["C", 0.8333, 0.8333, 0.5563], ["C", 0.6667, 1.0, 0.5563], ["C", 0.8333, 0.3333, 0.5563], ["C", 0.0, 0.6667, 0.5563], ["C", 0.0, 0.1667, 0.5563], ["Si", 0.1667, 0.5, 0.5128], ["Si", 0.3333, 0.8333, 0.5128], ["Si", 0.1667, 1.0, 0.5128], ["Si", 0.3333, 0.3333, 0.5128], ["Si", 0.5, 0.6667, 0.5128], ["Si", 0.5, 0.1667, 0.5128], ["Si", 0.6667, 0.5, 0.5128], ["Si", 0.8333, 0.8333, 0.5128], ["Si", 0.6667, 1.0, 0.5128], ["Si", 0.8333, 0.3333, 0.5128], ["Si", 0.0, 0.6667, 0.5128], ["Si", 0.0, 0.1667, 0.5128], ["C", 0.1667, 0.6667, 0.4984], ["C", 0.3333, 0.0, 0.4984], ["C", 0.1667, 0.1667, 0.4984], ["C", 0.3333, 0.5, 0.4984], ["C", 0.5, 0.8333, 0.4984], ["C", 0.5, 0.3333, 0.4984], ["C", 0.6667, 0.6667, 0.4984], ["C", 0.8333, 0.0, 0.4984], ["C", 0.6667, 0.1667, 0.4984], ["C", 0.8333, 0.5, 0.4984], ["C", 0.0, 0.8333, 0.4984], ["C", 0.0, 0.3333, 0.4984], ["Si", 0.1667, 0.6667, 0.4551], ["Si", 0.3333, 0.0, 0.4551], ["Si", 0.1667, 0.1667, 0.4551], ["Si", 0.3333, 0.5, 0.4551], ["Si", 0.5, 0.8333, 0.4551], ["Si", 0.5, 0.3333, 0.4551], ["Si", 0.6667, 0.6667, 0.4551], ["Si", 0.8333, 0.0, 0.4551], ["Si", 0.6667, 0.1667, 0.4551], ["Si", 0.8333, 0.5, 0.4551], ["Si", 0.0, 0.8333, 0.4551], ["Si", 0.0, 0.3333, 0.4551], ["C", 1.0, 0.5, 0.4408], ["C", 0.1667, 0.8333, 0.4408], ["C", 0.0, 0.0, 0.4408], ["C", 0.1667, 0.3333, 0.4408], ["C", 0.3333, 0.6667, 0.4408], ["C", 0.3333, 0.1667, 0.4408], ["C", 0.5, 0.5, 0.4408], ["C", 0.6667, 0.8333, 0.4408], ["C", 0.5, 1.0, 0.4408], ["C", 0.6667, 0.3333, 0.4408], ["C", 0.8333, 0.6667, 0.4408], ["C", 0.8333, 0.1667, 0.4408], ["Si", 1.0, 0.5, 0.3974], ["Si", 0.1667, 0.8333, 0.3974], ["Si", 0.0, 0.0, 0.3974], ["Si", 0.1667, 0.3333, 0.3974], ["Si", 0.3333, 0.6667, 0.3974], ["Si", 0.3333, 0.1667, 0.3974], ["Si", 0.5, 0.5, 0.3974], ["Si", 0.6667, 0.8333, 0.3974], ["Si", 0.5, 1.0, 0.3974], ["Si", 0.6667, 0.3333, 0.3974], ["Si", 0.8333, 0.6667, 0.3974], ["Si", 0.8333, 0.1667, 0.3974], ["C", 0.1667, 0.6667, 0.3829], ["C", 0.3333, 0.0, 0.3829], ["C", 0.1667, 0.1667, 0.3829], ["C", 0.3333, 0.5, 0.3829], ["C", 0.5, 0.8333, 0.3829], ["C", 0.5, 0.3333, 0.3829], ["C", 0.6667, 0.6667, 0.3829], ["C", 0.8333, 0.0, 0.3829], ["C", 0.6667, 0.1667, 0.3829], ["C", 0.8333, 0.5, 0.3829], ["C", 0.0, 0.8333, 0.3829], ["C", 0.0, 0.3333, 0.3829], ["H", 0.1667, 0.6667, 0.3584], ["H", 0.3333, 0.0, 0.3584], ["H", 0.1667, 0.1667, 0.3584], ["H", 0.3333, 0.5, 0.3584], ["H", 0.5, 0.8333, 0.3584], ["H", 0.5, 0.3333, 0.3584], ["H", 0.6667, 0.6667, 0.3584], ["H", 0.8333, 0.0, 0.3584], ["H", 0.6667, 0.1667, 0.3584], ["H", 0.8333, 0.5, 0.3584], ["H", 0.0, 0.8333, 0.3584], ["H", 0.0, 0.3333, 0.3584], ["Si", 0.0023, 0.4989, 0.0024], ["Si", 0.167, 0.837, 0.9986], ["Si", 0.9962, 0.9966, 0.0003], ["Si", 0.166, 0.3318, 0.0026], ["Si", 0.3306, 0.6598, 0.9975], ["Si", 0.3341, 0.1693, 0.9995], ["Si", 0.5006, 0.5005, 0.9994], ["Si", 0.666, 0.8329, 0.9992], ["Si", 0.5001, 0.9996, 0.9979], ["Si", 0.6672, 0.3341, 0.9998], ["Si", 0.8349, 0.6644, 0.0005], ["Si", 0.833, 0.1653, 1.0], ["C", 0.1691, 0.6696, 0.0132], ["C", 0.3349, 0.0015, 0.0131], ["C", 0.1653, 0.1633, 0.0145], ["C", 0.3341, 0.4993, 0.0148], ["C", 0.4973, 0.8309, 0.0125], ["C", 0.5005, 0.3338, 0.0141], ["C", 0.6684, 0.6673, 0.0137], ["C", 0.8317, 0.9985, 0.0144], ["C", 0.6656, 0.1658, 0.0135], ["C", 0.8341, 0.4987, 0.0149], ["C", 1.0, 0.8322, 0.0143], ["C", 0.9986, 0.3311, 0.0156], ["Si", 0.1679, 0.6679, 0.0572], ["Si", 0.3339, 0.0003, 0.057], ["Si", 0.1665, 0.1657, 0.0578], ["Si", 0.3339, 0.5004, 0.0577], ["Si", 0.499, 0.8326, 0.0567], ["Si", 0.4998, 0.3333, 0.0574], ["Si", 0.667, 0.667, 0.0573], ["Si", 0.8328, 0.9995, 0.0576], ["Si", 0.666, 0.1662, 0.0572], ["Si", 0.8331, 0.4996, 0.058], ["Si", 0.0, 0.833, 0.0576], ["Si", 0.9992, 0.3324, 0.0583], ["C", 0.1667, 0.5, 0.072], ["C", 0.3333, 0.8333, 0.072], ["C", 0.1667, 1.0, 0.072], ["C", 0.3333, 0.3333, 0.072], ["C", 0.5, 0.6667, 0.072], ["C", 0.5, 0.1667, 0.072], ["C", 0.6667, 0.5, 0.072], ["C", 0.8333, 0.8333, 0.072], ["C", 0.6667, 1.0, 0.072], ["C", 0.8333, 0.3333, 0.072], ["C", 0.0, 0.6667, 0.072], ["C", 0.0, 0.1667, 0.072], ["Si", 0.1667, 0.5, 0.1155], ["Si", 0.3333, 0.8333, 0.1155], ["Si", 0.1667, 1.0, 0.1155], ["Si", 0.3333, 0.3333, 0.1155], ["Si", 0.5, 0.6667, 0.1155], ["Si", 0.5, 0.1667, 0.1155], ["Si", 0.6667, 0.5, 0.1155], ["Si", 0.8333, 0.8333, 0.1155], ["Si", 0.6667, 1.0, 0.1155], ["Si", 0.8333, 0.3333, 0.1155], ["Si", 0.0, 0.6667, 0.1155], ["Si", 0.0, 0.1667, 0.1155], ["C", 0.1667, 0.6667, 0.1299], ["C", 0.3333, 0.0, 0.1299], ["C", 0.1667, 0.1667, 0.1299], ["C", 0.3333, 0.5, 0.1299], ["C", 0.5, 0.8333, 0.1299], ["C", 0.5, 0.3333, 0.1299], ["C", 0.6667, 0.6667, 0.1299], ["C", 0.8333, 0.0, 0.1299], ["C", 0.6667, 0.1667, 0.1299], ["C", 0.8333, 0.5, 0.1299], ["C", 0.0, 0.8333, 0.1299], ["C", 0.0, 0.3333, 0.1299], ["Si", 0.1667, 0.6667, 0.1732], ["Si", 0.3333, 0.0, 0.1732], ["Si", 0.1667, 0.1667, 0.1732], ["Si", 0.3333, 0.5, 0.1732], ["Si", 0.5, 0.8333, 0.1732], ["Si", 0.5, 0.3333, 0.1732], ["Si", 0.6667, 0.6667, 0.1732], ["Si", 0.8333, 0.0, 0.1732], ["Si", 0.6667, 0.1667, 0.1732], ["Si", 0.8333, 0.5, 0.1732], ["Si", 0.0, 0.8333, 0.1732], ["Si", 0.0, 0.3333, 0.1732], ["C", 1.0, 0.5, 0.1875], ["C", 0.1667, 0.8333, 0.1875], ["C", 0.0, 0.0, 0.1875], ["C", 0.1667, 0.3333, 0.1875], ["C", 0.3333, 0.6667, 0.1875], ["C", 0.3333, 0.1667, 0.1875], ["C", 0.5, 0.5, 0.1875], ["C", 0.6667, 0.8333, 0.1875], ["C", 0.5, 1.0, 0.1875], ["C", 0.6667, 0.3333, 0.1875], ["C", 0.8333, 0.6667, 0.1875], ["C", 0.8333, 0.1667, 0.1875], ["Si", 1.0, 0.5, 0.2309], ["Si", 0.1667, 0.8333, 0.2309], ["Si", 0.0, 0.0, 0.2309], ["Si", 0.1667, 0.3333, 0.2309], ["Si", 0.3333, 0.6667, 0.2309], ["Si", 0.3333, 0.1667, 0.2309], ["Si", 0.5, 0.5, 0.2309], ["Si", 0.6667, 0.8333, 0.2309], ["Si", 0.5, 1.0, 0.2309], ["Si", 0.6667, 0.3333, 0.2309], ["Si", 0.8333, 0.6667, 0.2309], ["Si", 0.8333, 0.1667, 0.2309], ["C", 0.1667, 0.6667, 0.2454], ["C", 0.3333, 0.0, 0.2454], ["C", 0.1667, 0.1667, 0.2454], ["C", 0.3333, 0.5, 0.2454], ["C", 0.5, 0.8333, 0.2454], ["C", 0.5, 0.3333, 0.2454], ["C", 0.6667, 0.6667, 0.2454], ["C", 0.8333, 0.0, 0.2454], ["C", 0.6667, 0.1667, 0.2454], ["C", 0.8333, 0.5, 0.2454], ["C", 0.0, 0.8333, 0.2454], ["C", 0.0, 0.3333, 0.2454], ["H", 0.1667, 0.6667, 0.2699], ["H", 0.3333, 0.0, 0.2699], ["H", 0.1667, 0.1667, 0.2699], ["H", 0.3333, 0.5, 0.2699], ["H", 0.5, 0.8333, 0.2699], ["H", 0.5, 0.3333, 0.2699], ["H", 0.6667, 0.6667, 0.2699], ["H", 0.8333, 0.0, 0.2699], ["H", 0.6667, 0.1667, 0.2699], ["H", 0.8333, 0.5, 0.2699], ["H", 0.0, 0.8333, 0.2699], ["H", 0.0, 0.3333, 0.2699], ["Mg", 0.5075, 0.6606, 0.9347], ["Mg", 0.3498, 0.989, 0.8114], ["O", 0.6655, 0.3455, 0.6649], ["O", 0.8388, 0.9195, 0.7249], ["Mg", 0.4404, 0.829, 0.872], ["O", 0.4911, 0.5004, 0.666], ["O", 0.8789, 0.6221, 0.7925], ["O", 0.2392, 0.8128, 0.7799], ["Hf", 0.3362, 0.005, 0.9303], ["Hf", 0.1329, 0.6793, 0.6961], ["Mg", 0.0784, 0.0985, 0.8782], ["O", 0.0382, 0.4756, 0.7927], ["Mg", 0.3508, 0.279, 0.7581], ["Hf", 0.6128, 0.247, 0.8791], ["Hf", 0.0437, 0.083, 0.7375], ["O", 0.4363, 0.1919, 0.9043], ["N", 0.0012, 0.955, 0.7761], ["O", 0.5849, 0.8273, 0.9027], ["Mg", 0.6626, 0.9818, 0.6892], ["O", 0.4712, 0.7017, 0.7257], ["O", 0.15, 0.2532, 0.7678], ["O", 0.8263, 0.1547, 0.9626], ["O", 0.284, 0.8277, 0.8412], ["O", 0.037, 0.5828, 0.8462], ["Hf", 0.661, 0.1991, 0.7503], ["O", 0.6796, 0.7616, 0.7817], ["O", 0.9919, 0.9894, 0.9625], ["O", 0.3239, 0.8698, 0.9009], ["O", 0.6474, 0.1155, 0.9023], ["O", 0.4996, 0.0021, 0.9593], ["O", 0.8499, 0.6597, 0.9625], ["O", 0.3486, 0.1619, 0.7938], ["Hf", 0.5173, 0.3269, 0.8144], ["O", 0.9984, 0.7238, 0.7213], ["O", 0.5054, 0.5066, 0.9623], ["O", 0.9546, 0.2044, 0.7252], ["O", 0.5013, 0.0048, 0.6679], ["N", 0.1472, 0.5146, 0.7183], ["O", 0.1104, 0.2645, 0.8456], ["Hf", 0.4206, 0.8282, 0.7534], ["O", 0.385, 0.6749, 0.7851], ["Mg", 0.0353, 0.3658, 0.7571], ["Hf", 0.2112, 0.6568, 0.8136], ["Hf", 0.7553, 0.8754, 0.8693], ["N", 0.8431, 0.1266, 0.7907], ["O", 0.8665, 0.0546, 0.8971], ["O", 0.524, 0.0088, 0.7837], ["Mg", 0.1502, 0.7026, 0.8823], ["O", 0.6913, 0.4312, 0.9053], ["O", 0.5114, 0.1424, 0.8389], ["Mg", 0.6662, 0.5622, 0.8779], ["Mg", 0.5074, 0.3632, 0.9345], ["O", 0.1682, 0.8587, 0.9608], ["N", 0.5115, 0.2135, 0.724], ["Hf", 0.8613, 0.7943, 0.8057], ["O", 0.184, 0.8496, 0.6657], ["O", 0.6853, 0.3126, 0.79], ["O", 0.1371, 0.0025, 0.9111], ["Hf", 0.8555, 0.4854, 0.9346], ["Mg", 0.8518, 0.5578, 0.7472], ["Hf", 0.3009, 0.4412, 0.8749], ["Mg", 0.1281, 0.8706, 0.7537], ["O", 0.9452, 0.3894, 0.911], ["O", 0.3176, 0.669, 0.6668], ["O", 0.3564, 0.1828, 0.6662], ["O", 0.693, 0.4301, 0.8457], ["O", 0.4051, 0.4135, 0.7227], ["O", 0.8254, 0.6472, 0.6626], ["Hf", 0.9672, 0.8254, 0.9306], ["O", 0.204, 0.0504, 0.7251], ["N", 0.6073, 0.8878, 0.8391], ["O", 0.9834, 0.963, 0.6675], ["O", 0.623, 0.9988, 0.7329], ["O", 0.6958, 0.6875, 0.8407], ["O", 0.3335, 0.1773, 0.9613], ["Hf", 0.3275, 0.5234, 0.6974], ["O", 0.4802, 0.5114, 0.9006], ["N", 0.1622, 0.3472, 0.6701], ["O", 0.7028, 0.5819, 0.7209], ["Hf", 0.7004, 0.0088, 0.9312], ["O", 0.9977, 0.5131, 0.6653], ["Mg", 0.5616, 0.6044, 0.7483], ["O", 0.6605, 0.8353, 0.9613], ["Hf", 0.987, 0.3341, 0.6905], ["O", 0.8363, 0.3707, 0.7339], ["N", 0.155, 0.2966, 0.9054], ["O", 0.6741, 0.3503, 0.9623], ["Hf", 0.6715, 0.0798, 0.82], ["O", 0.1583, 0.3246, 0.9655], ["Hf", 0.5666, 0.3996, 0.6965], ["Mg", 0.9504, 0.2611, 0.8798], ["O", 0.3345, 0.6014, 0.8409], ["O", 0.8047, 0.7576, 0.8999], ["Hf", 0.5094, 0.6321, 0.8162], ["O", 0.0015, 0.672, 0.9129], ["O", 0.2496, 0.5827, 0.8965], ["O", 0.4383, 0.4291, 0.8405], ["O", 0.5077, 0.4701, 0.7836], ["Hf", 0.8375, 0.7907, 0.692], ["Hf", 0.1422, 0.455, 0.933], ["Hf", 0.3611, 0.0466, 0.6967], ["O", 0.3007, 0.8529, 0.7201], ["Hf", 0.8719, 0.4491, 0.8211], ["O", 0.8072, 0.2583, 0.8481], ["Hf", 0.0259, 0.1349, 0.8082], ["Mg", 0.1523, 0.1668, 0.9411], ["N", 0.9444, 0.9594, 0.8399], ["Mg", 0.7514, 0.9525, 0.761], ["O", 0.8208, 0.1602, 0.6663], ["O", 0.0077, 0.4919, 0.9649], ["O", 0.6837, 0.8265, 0.6674], ["O", 0.3206, 0.6329, 0.9598]]}, "definitions": "The barrier for holes is the channel's valence edge less the insulator's, and that for electrons is the insulator's conduction edge less the channel's. By our own rule, the glass's valence edge passes over one filled level for every 20 anions, which in oxides usually puts it 0.2 to 0.7 eV under the highest, and with nitrogen can put it further. Its conduction edge passes over up to as many empty levels that are spread over fewer than ten atoms.", "run_times": ["r²SCAN and HSE06 on the channel's crystal (8 atoms): 8 s on 16 vCPUs (Intel Xeon).", "melt, quench and vibrations of the glass with PET-MAD, 6 runs (109 atoms): 982 to 1,093 s each on 4 vCPUs (Intel Xeon).", "r²SCAN relaxation of the glass in the DFT code, 6 runs (109 atoms): 286 to 895 s each on 16 vCPUs (Intel Xeon).", "levels of the glass in the DFT code, once with HSE06 and twice with dielectric-dependent PBE0, 6 runs (109 atoms): 573 to 1,257 s each on 16 vCPUs (Intel Xeon).", "melt and quench of the insulator on the channel with PET-MAD, 10 runs (280 atoms): 1,103 to 1,906 s each on 16 vCPUs (AMD EPYC, Intel Xeon).", "r²SCAN relaxation of the stack in the DFT code, 10 runs (376 atoms): 201 to 757 s each on 16 vCPUs (Intel Xeon)."]}